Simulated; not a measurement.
{"defect": "a dangling bond on Si, backed by two O and one Si", "passivant": "NH₂", "place": "0.9 Å into the amorphous SiO₂ from interface 1, Si(001) under SiO₂", "stack": "SiO₂ on Si(001) (model 2)", "series": ["one dangling bond's passivants (at H134, a dangling bond on Si, backed by two O and one Si) in a stack of SiO₂ on Si(001) (model 2), by the passivant"], "model": "The clean cell has 257 atoms and is 12.2 × 12.2 Å in the plane. It repeats 18 Å of Si and 12 Å of amorphous SiO₂, with no vacuum. In the plane the Si has r²SCAN's lattice constant (a = 5.444 Å). The film is one small, fully bonded network of about 2.2 g/cm³, which stands in for the glass. The channel's atoms with one, two and three bonds to O number 5, 4 and 3 at interface 1, and 3, 4 and 5 at interface 2. The cell is one of 48 networks that were annealed by switching bonds under a model of springs, with six H atoms on chosen sorts of site. The learned potential PET-MAD relaxed the lowest, and r²SCAN chose among eight for a low energy, a clean gap, a small field in the channel and a usual density. The cell was aged until 47 anneals and pushes with PET-MAD proposed nothing that r²SCAN put 0.01 eV lower. r²SCAN then relaxed its atoms and its period. A real interface has many local structures, and this is only one.", "method": "Plane-wave PAW DFT in our DFT code, with waves that fade out about a cutoff of 510 eV and end at 561, the one k-point (¼, ¼, ¼) and 0.01 eV of Gaussian smearing. The meta-GGA r²SCAN and the screened hybrid HSE06 each relaxed all the atoms, at a fixed lattice. The learned potential PET-MAD, which knows no charge, relaxed 11 starts of the bare defect and 62 with the passivant, and proposed their forms. Rough neutral single points, and then the relaxed states' orbitals, suggested which charges could be stable with the Fermi level between about -1.6 and 2.7 eV on HSE06's scale below. No charge past ±4 was tried, nor past ±2 in a cell that differs from the clean one only by an O atom or an added H. r²SCAN relaxed the likeliest forms, and any that were built by rule, with the charge +1, 0 or −1 when bare and 0 with the passivant. In each charge that the passivated one held, it also relaxed any new form among the lowest two that another learned potential found from those forms and 32 or more distortions. For the passivated defect that search had two rounds, whose starts and forms are counted together, repeats included. The second had more and other distortions, and handed up to twice as many forms to r²SCAN. HSE06 relaxed the lowest of them, and further starts. Each charge's lowest state was then solved again with a free spin and a search for lower electronic states. A charge counts only if it stays at the defect, and its periodic images are removed by this study's own solution of Komsa and Pasquarello's model for layered dielectrics. The single points are only of the charges that HSE06 holds. So small a cell can't show a shallow level. A layer's band edges are calculated apart, in the same functional on a k-mesh, and lined up by the potential at its inner atoms. They are the bulk material's, and lack a thin layer's confinement, though a monolayer's are those of the lone sheet. A crystal's have r²SCAN's shift from spin–orbit coupling, which nothing else has, and a glass's lie in the tails of its bands. No energy has vibrations or temperature.", "known_errors": "Against 10 measured activation energies of H₂'s reaction with dangling bonds and of the H's loss, with zero-point terms, HSE06 was 0.35 eV off on average (16% of their size). That missed our marks, but beat predicting no change between like cases. The others' mean misses were: HISS 0.36 eV (17%), r²SCAN 0.39 eV (18%). At the Si and Ge of a channel, its barriers counted from H₂ in the gas were on average 0.33 eV too low (21%), and its energies to free an H atom 0.48 eV too high (18%). Some of the measured barriers count from H₂ dissolved in the oxide, which could move that first error by 0.1 eV (6%) either way. Those are all in Si, SiGe, SiC or SiO₂, and no other material's, passivant's or step's energy was checked. r²SCAN's anharmonic X–H stretches were on average 2.6% from 12 measured ones, some of them on free surfaces. That failed our check, as it did no better between like cases than predicting no change. Against 10 measured levels of dangling bonds at Si and SiC under SiO₂, HSE06 was 0.58 eV off on average (28% of the gap). That failed our check, as it did no better between like cases than predicting no change. On Si its +1/0 levels were on average 0.31 eV too low (28%), and its 0/−1 levels 0.13 eV too high (12%). On SiC those of a C adatom over a second-layer C, which may not be the measured centre, were 2.01 eV too high (62%). Against 46 measured levels of main-group defects in bulk crystals, placed in the middle of such stacks' channels, HSE06 gave a value for 43, and was 0.13 eV off on average (7% of the gap). That missed our marks, but beat predicting no change between like cases. Against 24 measured levels of transition metals placed likewise, HSE06 was 0.18 eV off on average (13% of the gap). That passed our check. Against 9 measured levels in insulators, which are less surely assigned, HSE06 gave a value for 7, and was 0.54 eV off on average (8% of the insulator's calculated gap), mostly too low. That missed our marks, but beat predicting no change between like cases. Against 36 measured valence offsets at insulators, HSE06 was 0.73 eV off on average (36% of their size), mostly too low. That missed our marks, but beat predicting no change between like cases. HSE06's isotropic hyperfine couplings were a median of 22% from 9 measured ones. That missed our marks, but beat predicting no change between like cases. This stack's HSE06 barrier for holes from Si into amorphous SiO₂, as a mean over its interfaces, is 0.73 eV (16%) under the median of 4 laboratories' measurements. This stack's HSE06 barrier for electrons from the valence edge of Si into amorphous SiO₂, as a mean over its interfaces, is 0.51 eV (12%) under the median of 2 laboratories' measurements. A 4×4 k-mesh moved r²SCAN's formation energies of seven defects by up to 0.03 eV (about 1%) in a stack on Si that is 12 Å wide, and a Si vacancy's by 0.18 eV (about 5%) in one of 11 Å. The search for forms had one round unless the method says two, and it can miss a lower one, above all in a glass. After one round, a harder search put some charge over 0.1 eV lower in r²SCAN in 18 of 70 random defects, by 0.55 eV on average (19% of those formation energies) and up to 1.3. After two, a third round did so in 8 of 50 others, by 0.47 eV on average (23% of those formation energies) and up to 1.0. A state with fewer than two unpaired electrons had our DFT code's light search for lower electronic states, and its standard one lowered none of 180 such states. In 139 defects, VASP's r²SCAN levels on the same structures differed by 0.02 eV on average (0.8% of the first layer's HSE06 gap). In 73 cases drawn at random, a wider search from another seed found a passivated form over 0.1 eV lower in r²SCAN for 21, by up to 3.44 eV (74% of its binding energy). In 69 cases, VASP's r²SCAN binding energy on the same structures differed by 0.03 eV on average (0.5%).", "notes": ["The stack was built round an H atom at this site, so a larger passivant may have less room than one that was there as the insulator grew.", "In each charge the search preferred forms in which the passivant stays as a cap on that atom. One with other bonds can be lower.", "Where a charge has rebonded, that goes into its binding and reaction energies too.", "Bare: In HSE06's charge +1 every held start rebonded, so that the defect left the site at which it was made, or spread into the glass. A level to a charge that stayed includes that rearrangement, which needn't be undone when the carrier returns.", "Bare: In r²SCAN charge 0 lies 1.61 eV lower, by its relaxation alone, once the defect has moved to a site nearby, which isn't counted here.", "Bare: In r²SCAN charge −1 lies 1.92 eV lower, by its relaxation alone, once the defect has moved to a site nearby, which isn't counted here.", "Bare: The defect may have further levels in its own layer's wider gap, since a charge whose orbital lies in the bands of Si can't be kept on it here.", "Bare: At a level outside the gap of Si, one of the two charges would in time give its carrier to those bands. It stays at the defect here, since this thin cell's gap is wider or its own atoms hold it.", "With the passivant: No other charge was run, as no form had an orbital at the defect that could take one in that range. This cell can't show a shallow level.", "With the passivant: The defect may have further levels in its own layer's wider gap, since a charge whose orbital lies in the bands of Si can't be kept on it here.", "With the passivant: In charge 0 it lies 2.4 Å into the amorphous SiO₂ from interface 1, Si(001) under SiO₂."], "conventions": "Edges, levels and orbitals count from each functional's own valence edge of Si, where that layer comes nearest to the bare defect. A built-in field makes that edge vary with depth, which moves any energy that changes the charge. A binding energy is what it takes to remove the passivant, and a reaction energy is negative where passivation gives energy off. An energy at an edge or at mid-gap has the Fermi level there in Si, and each defect in its lowest held charge. Atoms keep their numbers in the clean stack, added ones follow those, and z runs across the layers. Each near atom is at its periodic image nearest the defect, so a bond may cross the cell's edge. An IAO charge is an atom's charge in our DFT code's intrinsic atomic orbitals.", "band_edges_eV": {"HSE06": {"Si": {"valence": 0.0, "conduction": 1.13}, "amorphous SiO₂": {"valence": -3.77, "conduction": 3.71}}, "HISS": {"Si": {"valence": 0.0, "conduction": 1.41}, "amorphous SiO₂": {"valence": -4.25, "conduction": 4.29}}, "TASK": {"Si": {"valence": 0.0, "conduction": 1.0}, "amorphous SiO₂": {"valence": -3.49, "conduction": 5.01}}, "r²SCAN": {"Si": {"valence": 0.0, "conduction": 0.76}, "amorphous SiO₂": {"valence": -3.16, "conduction": 3.2}}, "G₀W₀ from HSE06, in the bulk crystal, on HSE06's scale, with no like correction to the defect's levels": {"known_error": "G₀W₀'s edges aren't shown to be better than the hybrids'. It has no vertex terms or vibrations, its gap of Si is 1.41 eV, or 26% over the 1.12 measured at room temperature, and a start from r²SCAN made seven crystals' gaps 6 to 15% narrower.", "Si": {"valence": -0.55, "conduction": 0.86}}}, "binding_energy_eV": {"against a free NH₂ radical": {"with both in charge 0": {"HSE06": 4.32, "HISS": 4.42, "r²SCAN": 4.36}, "at the valence edge": {"HSE06": 2.57, "HISS": 2.46, "r²SCAN": 2.83}, "at mid-gap": {"HSE06": 3.13, "HISS": 3.16, "r²SCAN": 3.21}, "at the conduction edge": {"HSE06": 3.7, "HISS": 3.87, "r²SCAN": 3.59}}}, "reaction_energy_at_mid-gap_eV": {"exchanging atoms with N₂ molecules and H₂ molecules": {"HSE06": -1.65, "HISS": -1.81, "r²SCAN": -1.73}, "from NH₃, giving off 1/2 H₂": {"HSE06": -0.54, "HISS": -0.58, "r²SCAN": -0.74}}, "effect on the gap of Si": {"bare, it has the charge +1 across the gap, as a fixed charge or an ionised donor; with the passivant, it is neutral across the gap": ["HSE06", "HISS", "r²SCAN"]}, "lowest_held_charges_as_the_Fermi_level_rises_through_that_gap": {"bare": {"HSE06": ["+1"], "HISS": ["+1"], "TASK": ["+1"], "r²SCAN": ["+1"]}, "passivated": {"HSE06": ["0"], "HISS": ["0"], "r²SCAN": ["0"]}}, "charge_transition_levels_eV": {"bare": {"+1/0, which are never the lowest together in HSE06": {"HSE06": 1.75, "HISS": 1.96, "TASK": 1.69, "r²SCAN": 1.53}, "+1/−1": {"HSE06": 1.53, "HISS": 1.82, "TASK": 1.45, "r²SCAN": 1.29}, "0/−1, which are never the lowest together in HSE06": {"HSE06": 1.31, "HISS": 1.68, "TASK": 1.21, "r²SCAN": 1.05}}, "passivated": "No deep level was found."}, "agreement_of_the_functionals": {"spread_of_the_binding_energy_at_mid-gap": "0.08 eV, or 3% of HSE06's binding energy", "all_give_the_reaction_with_the_elements_one_sign": true, "all_give_one_effect_on_the_gap": true}, "bare_at_mid-gap_in_HSE06": [{"charge": "+1", "net_spin_moment_mu_B": 0, "atoms": [{"atom": "Si133", "bonds_angstrom": {"O234": 1.628, "O215": 1.642, "O256": 1.655, "Si126": 2.421}, "bond_angles_degrees": [105.8, 108.0, 109.0, 109.1, 112.2, 112.7], "iao_charge": 1.48, "iao_charge_in_the_clean_stack": 1.17}, {"atom": "Si120", "bonds_angstrom": {"Si109": 2.289, "Si107": 2.32, "Si5": 2.333}, "bond_angles_degrees": [105.5, 121.0, 124.6], "iao_charge": 0.16, "iao_charge_in_the_clean_stack": 0.48}, {"atom": "O256", "bonds_angstrom": {"Si133": 1.655, "Si115": 1.688}, "bond_angles_degrees": [136.8], "iao_charge": -0.89, "iao_charge_in_the_clean_stack": -0.87}], "new_bonds_angstrom": {"Si133–O256": 1.66}, "broken_bonds_angstrom": {"Si120–O256": 3.2}, "largest_move_of_a_host_atom_angstrom": {"within 5 Å": 1.17, "beyond": 0.24}, "localised_orbitals": [{"eV": 0.29, "spin": "both", "filling": 0.0, "share_on_the_near_atoms": 0.5, "largest_shares": {"Si120": 0.41}}], "included_correction_for_periodic_images_eV": 0.01}], "passivated_in_HSE06": [{"charge": "0", "net_spin_moment_mu_B": 0, "atoms": [{"atom": "N258", "bonds_angstrom": {"H260": 1.003, "H259": 1.01, "Si133": 1.699}, "bond_angles_degrees": [112.2, 119.6, 123.1], "iao_charge": -0.98}, {"atom": "H259", "bonds_angstrom": {"N258": 1.01}, "iao_charge": 0.32}, {"atom": "H260", "bonds_angstrom": {"N258": 1.003}, "iao_charge": 0.32}, {"atom": "Si133", "bonds_angstrom": {"O234": 1.644, "O215": 1.654, "N258": 1.699, "Si126": 2.47}, "bond_angles_degrees": [102.2, 107.5, 108.0, 111.4, 112.3, 115.1], "iao_charge": 1.39, "iao_charge_in_the_clean_stack": 1.17}], "new_bonds_angstrom": {"Si133–N258": 1.7, "N258–H259": 1.01, "N258–H260": 1.0}, "largest_move_of_a_host_atom_angstrom": {"within 5 Å": 0.17, "beyond": 0.07}, "localised_orbitals": [{"eV": -2.44, "spin": "both", "filling": 1.0, "share_on_the_near_atoms": 0.38, "largest_shares": {"N258": 0.24}}], "included_correction_for_periodic_images_eV": 0.0, "near_atoms_angstrom": {"N258": [-0.13, 0.08, 0.11], "H259": [-0.14, -0.47, 0.96], "H260": [0.05, 1.05, 0.3], "Si133": [0.22, -0.66, -1.37], "O234": [-0.75, -1.99, -1.33], "O215": [1.79, -1.17, -1.44], "O244": [-0.03, 2.81, -0.49], "Si9": [-1.68, -2.66, -0.16], "O246": [-0.76, -3.0, 1.15], "Si126": [-0.32, 0.96, -3.16], "Si146": [-1.07, 2.65, -1.74], "O211": [2.8, 1.18, -1.54], "Si153": [3.17, -0.35, -1.25], "O243": [-2.97, -1.74, 0.16], "O220": [-2.55, 2.43, -1.14], "Si140": [1.06, 3.75, 0.24], "O233": [-3.83, 0.74, 0.41], "O197": [-2.54, 2.7, 1.47], "H141": [0.89, 3.63, 1.69], "Si162": [-3.43, 2.28, 0.2], "O200": [2.57, 3.32, -0.15], "O203": [-0.74, -0.11, 4.2], "O256": [0.81, -2.34, -4.36]}}], "hydrogen's_vibrations_in_r²SCAN": {"charge": "0", "stretches_with_only_that_bond's_atoms_moving_per_cm": [{"bond": "N258–H260", "length_angstrom": 1.005, "with_H": {"harmonic": 3624, "anharmonic_fundamental": 3473}, "with_D": {"harmonic": 2648, "anharmonic_fundamental": 2567}}]}, "higher_forms_with_the_passivant": {"charge 0": {"r²SCAN": [{"eV_higher": 0.05, "net_spin_moment_mu_B": 0, "new_bonds_angstrom": {"Si133–N258": 1.7, "N258–H259": 1.01, "N258–H260": 1.01}}]}}, "run_times": ["r²SCAN relaxation in our DFT code, 9 runs (256 to 257 atoms): 65 to 170 s each on 16 vCPUs (AMD EPYC).", "search of the defect's forms with the learned potential PET-MAD, 3 runs (256 to 259 atoms): 336 to 711 s each on 16 vCPUs (AMD EPYC, Intel Xeon).", "r²SCAN single point with a search for lower states in our DFT code, 4 runs (256 to 257 atoms): 113 to 255 s each on 16 vCPUs (AMD EPYC).", "r²SCAN rough single points on the proposed forms in our DFT code, 6 runs (256 to 259 atoms): 18 to 268 s each on 16 vCPUs (AMD EPYC, AMD EPYC 9755, Intel Xeon, Intel Xeon 6975P-C).", "r²SCAN relaxation in our DFT code (256 atoms): 20 s on one H200.", "HSE06 relaxation in our DFT code, 4 runs (256 to 257 atoms): 17 to 28 s each on one H200.", "HSE06 single point with a search for lower states in our DFT code, 3 runs (256 to 257 atoms): 31 to 37 s each on one H200.", "HSE06 single point with a search for lower states in our DFT code, 2 runs (256 to 259 atoms): 35 to 52 s each on one H100.", "HISS single point with a search for lower states in our DFT code, 2 runs (256 to 259 atoms): 50 to 71 s each on one H100.", "HISS single point with a search for lower states in our DFT code, 3 runs (256 to 257 atoms): 46 to 67 s each on one H200.", "TASK single point with a search for lower states in our DFT code, 4 runs (256 to 257 atoms): 122 to 213 s each on 16 vCPUs (AMD EPYC).", "r²SCAN relaxation in our DFT code, 7 runs (259 atoms): 11 to 18 s each on one H100.", "relaxations with a learned potential, and not DFT, 2 runs (259 atoms): 8 to 11 s each on one shared H100.", "r²SCAN single point with a search for lower states in our DFT code (259 atoms): 11 s on one H100.", "HSE06 relaxation in our DFT code (259 atoms): 17 s on one H100.", "r²SCAN displacements of hydrogen in our DFT code (259 atoms): 495 s on 16 vCPUs (AMD EPYC 9755)."]}